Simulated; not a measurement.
{"formula": "Sr3La2N4", "space_group": "C2/m", "property": "plasma frequency and Fermi velocity", "method": {"name": "r²SCAN", "program": "The DFT code and BoltzTraP2 26.3.1", "known_error": "In our tests on 28 metals, its plasma frequencies missed the measured ones by 13% in the median and were mostly too high, most of all in the magnets Fe and FeSn, at 1.7 and 2.6 times the measured."}, "notes": ["BoltzTraP2 interpolated the bands from 765 irreducible k-points. The sums over the Fermi surface are at 300 K, without spin–orbit coupling. The plasma frequency is Drude's, unscreened. All electrons are taken to have one mean free path λ, which isn't calculated. Correlations that make electrons heavier are left out."], "caution": "Some of these results are doubtful; see the notes after them.", "values": {"plasma_frequency_eV": 0.39, "rms_fermi_velocity_1e5_m_per_s": 1.34, "resistivity_times_mean_free_path_1e-16_ohm_m2": 491, "lowest_plasma_frequency_eV": 0.25, "highest_plasma_frequency_eV": 0.53, "resistivity_times_mean_free_path_along_best_axis_1e-16_ohm_m2": 282, "resistivity_times_mean_free_path_along_worst_axis_1e-16_ohm_m2": null}, "structure": {"cell": {"a": 12.61, "b": 3.774, "c": 9.511, "beta": 120.64}, "sites": [["Sr", "2a", 0, 0, 0], ["Sr", "4i", 0.2085, 0, 0.8254], ["La", "4i", 0.3915, 0, 0.6307], ["N", "4i", 0.2004, 0, 0.3199], ["N", "4i", 0.4104, 0, 0.1236]], "relaxed_in": "r²SCAN", "starting_structure": "a calculated one from the Alexandria database"}, "ground_state": {"method": "r²SCAN", "program": "dft", "energy_above_hull_meV_per_atom": 60, "magnetic_order": "none"}, "notes_on_the_results": {"notes": ["The plasma frequency is 0.53 eV along b, 0.32 at 4° from a and 0.25 at 4° from the normal to the ab plane, with a root mean square of 0.39. On their own k-mesh, these sums have 0.069 states per eV and atom at the Fermi level.", "The resistivity times λ is 282 × 10⁻¹⁶ Ω m² along b, 635 at 3° from a and 1000 at 3° from the normal to the ab plane, with a harmonic mean of 491. A product of over 999 isn't given as a value, since it is only rough, and the k-mesh's noise can make it far too low.", "In this method it has few carriers, whose number rests on a slight overlap of the bands, so these figures are only rough.", "The remaining notes are on the crystal's structure and ground state.", "The ground state's bands, in r²SCAN, touch or overlap only slightly, and that functional can close a real gap."]}, "run_times": {"this_property": ["r²SCAN single point with band energies, 5 runs (9 atoms, 240 k-points): from 9 s (bands at 111 k-points) to 26 s (bands at 765 k-points) on 16 vCPUs (AMD EPYC), summing to 91 s.", "BoltzTraP2, band interpolation and Boltzmann transport, 3 runs (9 atoms, 4 bands): from 3 s (111 irreducible k-points) to 5 s (765 irreducible k-points) on 4 vCPUs (AMD EPYC), summing to 11 s.", "Together these used 25 vCPU-minutes."]}}